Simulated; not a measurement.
{"formula": "VMnIrAl", "space_group": "F-43m", "property": "relaxed structure and formation energy", "method": {"name": "r²SCAN", "program": "dft", "known_error": "On alloys and other crystals with few anions or none in our tests, it missed measured formation enthalpies by 0.05 eV per atom and volumes by 1.5% on average. Its competing phases and elements may have used any of our builds. Put on one zero, their energies agreed within 0.13 meV per atom in nine of ten, but about one magnetic run in fifty ended in another state."}, "notes": ["A learned potential took the relaxation's first steps, and DFT finished it. No distortion of lower symmetry was looked for, except any that an order of spins or orbitals brings, so the crystal may be unstable against one.", "The values with spin–orbit coupling rest on a further run, with no atom moved. All the others leave it out.", "The hull is built from a list of measured and predicted phases of these elements, in the same method. Most of those were relaxed by a learned potential and then loosely by DFT, which in a few left the potential's cell as it was.", "In our tests the cohesive energies of 22 transition metals missed by 0.4 eV per atom on average, and a compound carries its elements' errors in proportion.", "The states at the Fermi level are averaged over about 0.1 eV.", "Our list of phases has no other structure of this formula, so none was compared."], "values": {"formation_energy_eV_per_atom": -0.58, "energy_above_hull_meV_per_atom": 51, "cohesive_energy_eV_per_atom": 5.23, "band_gap_eV": 0.0, "states_at_fermi_level_per_eV_per_atom": 0.11, "unenhanced_sommerfeld_coefficient_mJ_per_K2_per_mol_of_atoms": 0.26, "density_g_per_cm3": 10.63, "volume_Å3_per_atom": 12.7, "magnetic_order": "none", "formation_energy_with_spin_orbit_eV_per_atom": -0.578, "band_gap_with_spin_orbit_eV": 0.0, "states_at_fermi_level_with_spin_orbit_per_eV_per_atom": 0.11, "dimensions_of_bonding": 3, "is_polar": false, "nearest_neighbours_Å": {"Mn–Al": 2.55, "V–Ir": 2.55, "V–Mn": 2.55}, "neighbours": {"V": "4 Mn at 2.55 Å, 4 Ir at 2.55 Å and 6 Al at 2.94 Å", "Mn": "4 V at 2.55 Å, 4 Al at 2.55 Å and 6 Ir at 2.94 Å", "Ir": "4 V at 2.55 Å, 4 Al at 2.55 Å and 6 Mn at 2.94 Å", "Al": "4 Mn at 2.55 Å, 4 Ir at 2.55 Å and 6 V at 2.94 Å"}, "lowest_mixture_of_other_formulas": [{"formula": "IrAl", "space_group": "Pm-3m", "share_of_atoms": 0.333, "formation_energy_eV_per_atom": -1.037, "structure_is_from": "the Materials Project"}, {"formula": "Mn2VAl", "space_group": "Fm-3m", "share_of_atoms": 0.333, "formation_energy_eV_per_atom": -0.359, "structure_is_from": "the Materials Project"}, {"formula": "V3Ir", "space_group": "Pm-3n", "share_of_atoms": 0.222, "formation_energy_eV_per_atom": -0.563, "structure_is_from": "the Materials Project"}, {"formula": "Mn3Ir", "space_group": "Pm-3m", "share_of_atoms": 0.111, "formation_energy_eV_per_atom": -0.363, "structure_is_by_analogy": true}], "energy_above_that_mixture_meV_per_atom": 51}, "structure": {"cell": {"a": 5.878}, "sites": [["V", "4a", 0, 0, 0], ["Mn", "4c", 0.25, 0.25, 0.25], ["Ir", "4d", 0.75, 0.75, 0.75], ["Al", "4b", 0.5, 0.5, 0.5]], "relaxed_in": "r²SCAN", "before_relaxation": {"source": "a calculated one from the Open Quantum Materials Database", "space_group": "F-43m", "cell": {"a": 5.901}, "sites": [["V", "4a", 0, 0, 0], ["Mn", "4c", 0.25, 0.25, 0.25], ["Ir", "4d", 0.75, 0.75, 0.75], ["Al", "4b", 0.5, 0.5, 0.5]]}}, "notes_on_the_results": {"notes": ["The formation energy is relative to bcc V, antiferromagnetic δ-Mn (lower in r²SCAN than its usual form), fcc Ir and fcc Al.", "This is the lowest state found from five collinear starts. With the two compared states relaxed and with the full k-points, the best magnetic state is antiferromagnetic, with moments of up to 3.2 μB, and lies 145 meV per Mn higher.", "It has no gap, as the valence and conduction bands overlap, by at least 0.31 eV.", "With spin–orbit coupling it has no gap, as the valence and conduction bands overlap by at least 0.33 eV. Without it there is none, as they overlap by at least 0.31 eV. The two overlaps come from different k-points, so a change in them needn't all be the coupling's."]}, "run_times": {"relaxation_and_ground_state": ["The learned potential PET-OMat, first guess at the structure, which DFT may not use (4 atoms): 10 s on 4 vCPUs (AMD EPYC).", "r²SCAN single point, 10 runs: from 5 s (4 atoms, 1,024 k-points, light settings) to 29 s (8 atoms, 512 k-points, spin-polarised, light settings) on 4 vCPUs (AMD EPYC), summing to 2.7 min.", "r²SCAN single point (16 atoms, 256 k-points, spin-polarised, light settings): 19 s on 16 vCPUs (AMD EPYC).", "r²SCAN relaxation, 3 runs (4 atoms): from 9 s (9×9×9 k-mesh, 5 steps) to 15 s (16×16×16 k-mesh, 3 steps) on 4 vCPUs (AMD EPYC), summing to 36 s.", "r²SCAN relaxation, 2 runs (spin-polarised, 5 steps): 11 s (4 atoms, 16×16×16 k-mesh) and 12 s (8 atoms, 360 k-points) on 16 vCPUs (AMD EPYC).", "r²SCAN single point, 2 runs (4 atoms, spin-polarised, light settings): 38 s (9×9×9 k-mesh) and 60 s (1,024 k-points) on 4 vCPUs (AMD EPYC).", "r²SCAN single point with band energies, 3 runs (4 atoms, 1,024 k-points): from 6 s (bands at 9 k-points) to 17 s (bands at 468 k-points) on 4 vCPUs (AMD EPYC), summing to 32 s.", "r²SCAN single point with density of states (4 atoms, 14×14×14 k-mesh): 12 s on 4 vCPUs (AMD EPYC).", "r²SCAN+SOC single point with density of states (4 atoms, 14×14×14 k-mesh): 12 s on 16 vCPUs (AMD EPYC).", "r²SCAN+SOC single point with band energies (4 atoms, 14×14×14 k-mesh, bands at 10 k-points): 21 s on 4 vCPUs (AMD EPYC).", "Together these used 39 vCPU-minutes."]}}